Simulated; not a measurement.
{"formula": "ScHf2Ru3", "space_group": "P4/mmm", "property": "plasma frequency and Fermi velocity", "method": {"name": "r²SCAN", "program": "The DFT code and BoltzTraP2 26.3.1", "known_error": "In our tests on 28 metals, its plasma frequencies missed the measured ones by 13% in the median and were mostly too high, most of all in the magnets Fe and FeSn, at 1.7 and 2.6 times the measured."}, "notes": ["BoltzTraP2 interpolated the bands from 480 irreducible k-points. The sums over the Fermi surface are at 300 K, without spin–orbit coupling. The plasma frequency is Drude's, unscreened. All electrons are taken to have one mean free path λ, which isn't calculated. Correlations that make electrons heavier are left out."], "values": {"plasma_frequency_eV": 5.41, "rms_fermi_velocity_1e5_m_per_s": 7.97, "resistivity_times_mean_free_path_1e-16_ohm_m2": 13.9, "lowest_plasma_frequency_eV": 5.31, "highest_plasma_frequency_eV": 5.46, "resistivity_times_mean_free_path_along_best_axis_1e-16_ohm_m2": 13.6, "resistivity_times_mean_free_path_along_worst_axis_1e-16_ohm_m2": 14.5}, "structure": {"cell": {"a": 3.219, "c": 9.657}, "sites": [["Sc", "1a", 0, 0, 0], ["Hf", "2g", 0, 0, 0.3304], ["Ru", "1d", 0.5, 0.5, 0.5], ["Ru", "2h", 0.5, 0.5, 0.1703]], "relaxed_in": "r²SCAN", "starting_structure": "a calculated one from the Alexandria database"}, "ground_state": {"method": "r²SCAN", "program": "dft", "energy_above_hull_meV_per_atom": 0, "magnetic_order": "none"}, "notes_on_the_results": {"notes": ["The plasma frequency is 5.46 eV in the ab plane and 5.31 along c, with a root mean square of 5.41. On their own k-mesh, these sums have 0.29 states per eV and atom at the Fermi level.", "The resistivity times λ is 13.6 × 10⁻¹⁶ Ω m² in the ab plane and 14.5 along c, with a harmonic mean of 13.9."]}, "run_times": {"this_property": ["r²SCAN single point with band energies, 4 runs (6 atoms, 432 k-points): from 13 s (bands at 84 k-points) to 26 s (bands at 320 k-points) on 4 vCPUs (AMD EPYC), summing to 85 s.", "r²SCAN single point with band energies (6 atoms, 432 k-points, bands at 480 k-points): 10 s on 16 vCPUs (AMD EPYC).", "BoltzTraP2, band interpolation and Boltzmann transport, 3 runs (6 atoms, 5 bands): from 10 s (84 irreducible k-points) to 12 s (480 irreducible k-points) on 4 vCPUs (AMD EPYC), summing to 33 s.", "Together these used 11 vCPU-minutes."]}}